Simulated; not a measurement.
{"formula": "HfZr2In", "space_group": "P4/mmm", "property": "orbital make-up of the electronic states", "method": {"name": "r²SCAN, with Löwdin's projections of the states", "program": "our DFT code", "known_error": "In our tests on 61 crystals, our DFT code and VASP agreed within 0.05 eV on a centre and 1 point on a share nine times in ten, but another choice of orbitals often changes a share by 10 to 60% of itself, and typically moves a centre by 0.1 eV, or by 0.3 for an early metal's d and 0.7 for a metal's p."}, "notes": ["Our DFT code projects the states on free atoms' orbitals, made orthogonal by Löwdin's method, and our own script averages over energy, so counts and shares are approximate.", "A shell's centre is the mean energy of the middle 80% of its filled states, over all its element's atoms, and its marks are the means around their 10% and 90% points. Its count includes its share of the bonds, so a formally empty shell has one too.", "Energies are from the Fermi level, and states are counted down to −17 eV. A shell may have gaps between its marks, so its centre is a mean and needn't be a level. Weight in a distant band can pull a mark far out, and the centre too.", "Densities of states are of both spins, and are converged to about 5%, except beside narrow peaks and in dips. Those at the Fermi level are averaged over about 0.1 eV, so beside a steep edge they take in its tail.", "The rest of the states lies in shells that aren't named, such as most elements' outer s, or in no orbital, as between the atoms. Most metals' empty p shells aren't projected on, so their neighbours' counts and shares take in part of that weight.", "These states are calculated without spin–orbit coupling, which would split Hf 5d and In 5p."], "values": {"filled_shells": {"Hf 5d": {"electrons_per_atom": 3.0, "centre_eV": -1.46, "lower_mark_eV": -3.9, "upper_mark_eV": -0.3}, "Zr 4d": {"electrons_per_atom": 3.1, "centre_eV": -1.46, "lower_mark_eV": -3.8, "upper_mark_eV": -0.3}, "In 5s": {"electrons_per_atom": 1.1, "centre_eV": -6.37, "lower_mark_eV": -7.3, "upper_mark_eV": -4.4}, "In 5p": {"electrons_per_atom": 2.5, "centre_eV": -2.46, "lower_mark_eV": -4.3, "upper_mark_eV": -1.1}}, "states_at_the_fermi_level_per_eV_per_atom": 0.74, "mean_states_per_eV_per_atom_in_ranges_from_the_fermi_level": {"−1.5 to 0 eV": 0.91, "−0.3 to 0 eV": 0.92, "0 to 0.3 eV": 0.58, "0 to 1.5 eV": 0.85}, "shares_at_the_fermi_level_percent": {"Zr 4d": 56, "Hf 5d": 27, "In 5p": 7, "the rest": 10}, "states_at_the_fermi_level_per_eV_per_atom_of_its_element": {"Hf 5d": 0.79, "Zr 4d": 0.84, "In 5s": 0.014, "In 5p": 0.2}}, "structure": {"cell": {"a": 4.455, "c": 4.436}, "sites": [["Hf", "1a", 0, 0, 0], ["Zr", "2e", 0, 0.5, 0.5], ["In", "1c", 0.5, 0.5, 0]], "relaxed_in": "r²SCAN", "starting_structure": "a calculated one from the Open Quantum Materials Database"}, "ground_state": {"method": "r²SCAN", "program": "our DFT code", "energy_above_hull_meV_per_atom": 6, "magnetic_order": "none"}, "notes_on_the_results": {"notes": ["Within 1.5 eV of the Fermi level the density of states, per eV and atom and averaged over about 0.1 eV, is highest (1.65) at +0.60 eV. It stays above half of that from +0.33 to +0.97 eV. Within 1.5 eV of the Fermi level it is lowest (0.13) at +1.45 eV."]}, "run_times": {"this_property": ["Our DFT code, r²SCAN single point with density of states (4 atoms, 8×8×8 k-mesh, 15×15×15 k-mesh for the density of states): 22 s on 4 vCPUs (AMD EPYC)."]}}